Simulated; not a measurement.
{"formula": "BiCuOSe", "space_group": "P4/nmm", "property": "sound speeds, the Debye temperature, and rough estimates of the thermal conductivity", "method": {"name": "Christoffel's equation for sound, starting from the crystal as relaxed in r²SCAN", "program": "dft", "run_in": "r²SCAN", "by_quantity": ["Debye temperature, longitudinal speed of sound, transverse speed of sound: r²SCAN, from the elastic constants"], "in_general": "The elastic constants, from strained cells in the ground state's own method, give the speeds and the Debye temperature. Cahill's model gives the conductivity of a glass, and Slack's formula a rough one for the crystal, with no scattering calculated and the anharmonicity guessed from Poisson's ratio. In our test on 51 measured crystals, with r²SCAN's elastic constants, Slack's was typically off by a factor of 2.6, either way. The ground state's own program gives the stresses. Our own scripts fit the elastic constants to them, and apply the published formulas."}, "values": {"longitudinal_sound_speed_of_a_polycrystal_in_km/s": 3.85, "shear_sound_speed_of_a_polycrystal_in_km/s": 1.94, "Debye_mean_of_the_sound_speeds_in_km/s": 2.16, "highest_sound_speed_in_any_direction_in_km/s": 4.2, "lowest_sound_speed_in_any_direction_in_km/s": 1.71, "acoustic_impedance_of_a_polycrystal_in_MRayl": 33.9, "Debye_temperature_from_the_elastic_constants_in_K": 248, "least_lattice_thermal_conductivity_at_300_K_by_Cahill's_model_in_W/(m_K)": 0.61, "lattice_thermal_conductivity_at_300_K_by_Slack's_formula_in_W/(m_K)": 2.4}, "structure": {"origin_choice": 2, "cell": {"a": 3.916, "c": 9.035}, "sites": [["Bi", "2c", 0.25, 0.25, 0.3612], ["Cu", "2a", 0.75, 0.25, 0], ["O", "2b", 0.75, 0.25, 0.5], ["Se", "2c", 0.25, 0.25, 0.8276]], "relaxed_in": "r²SCAN", "starting_structure": "a calculated one from the Materials Project"}, "notes_on_the_results": {"notes": ["Sound, from the elastic constants by the DFT code's r²SCAN: in a polycrystal 3.85 km/s lengthwise and 1.94 in shear, from a bulk modulus of 86.2 GPa, a shear modulus of 33.2 GPa and a density of 8.81 g/cm³. Its acoustic impedance is 33.9 MRayl.", "The three waves' speeds in km/s are 4.20, 2.24 and 1.71 along a; 3.47, 1.71 and 1.71 along c. Over all directions they range from 1.71 to 4.20.", "Debye temperature: 248 K, from a mean speed of 2.16 km/s, which is over the single crystal's directions and weights the slowest waves most.", "Cahill's model gives 0.61 W/(m K) at 300 K for the conductivity that its lattice would have as a glass, which is roughly the least that it could have.", "Slack's formula gives 2.4 W/(m K) at 300 K, for 8 atoms in the primitive cell and a Grüneisen parameter of 1.97, which is only guessed from Poisson's ratio, 0.33. No scattering of phonons was calculated."]}, "run_times": {"this_calculation": ["r²SCAN relaxation in a fixed cell for the elastic constants, 5 runs (8 atoms, 384 k-points): from 6 s (1 step) to 48 s (5 steps) on 16 vCPUs, summing to 2.1 min.", "r²SCAN single point for the elastic constants (8 atoms, 384 k-points): 10 s on 4 vCPUs (AMD EPYC).", "Together these used 34 vCPU-minutes."]}}